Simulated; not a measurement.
{"formula": "BaLaAg3", "space_group": "Cmcm", "property": "plasma frequency and Fermi velocity", "method": {"name": "r²SCAN", "program": "The DFT code and BoltzTraP2 26.3.1", "known_error": "In our tests on 28 metals, its plasma frequencies missed the measured ones by 13% in the median and were mostly too high, most of all in the magnets Fe and FeSn, at 1.7 and 2.6 times the measured."}, "notes": ["BoltzTraP2 interpolated the bands from 1023 irreducible k-points. The sums over the Fermi surface are at 300 K, without spin–orbit coupling. The plasma frequency is Drude's, unscreened. All electrons are taken to have one mean free path λ, which isn't calculated. Correlations that make electrons heavier are left out.", "These are the figures of the magnetic order that is given, and can change much with that order."], "caution": "The crystal's structure or ground state is in some doubt; see the notes after the results.", "values": {"plasma_frequency_eV": 2.57, "rms_fermi_velocity_1e5_m_per_s": 3.43, "resistivity_times_mean_free_path_1e-16_ohm_m2": 28.8, "lowest_plasma_frequency_eV": 1.86, "highest_plasma_frequency_eV": 3.17, "resistivity_times_mean_free_path_along_best_axis_1e-16_ohm_m2": 19.8, "resistivity_times_mean_free_path_along_worst_axis_1e-16_ohm_m2": 48.4, "spin_polarisation_of_current_percent": -1}, "structure": {"cell": {"a": 4.202, "b": 29.188, "c": 4.771}, "sites": [["Ba", "4c", 0, 0.0735, 0.25], ["La", "4c", 0, 0.7928, 0.25], ["Ag", "4c", 0, 0.3776, 0.25], ["Ag", "4c", 0, 0.4748, 0.25], ["Ag", "4c", 0, 0.6777, 0.25]], "relaxed_in": "r²SCAN", "starting_structure": "a calculated one from the Alexandria database"}, "ground_state": {"method": "r²SCAN", "program": "dft", "energy_above_hull_meV_per_atom": 29, "magnetic_order": "ferromagnetic", "kind_of_order_is_decided_in_this_method": false}, "notes_on_the_results": {"notes": ["The plasma frequency is 3.17 eV along c, 2.51 along a and 1.86 along b, with a root mean square of 2.57.", "The resistivity times λ is 19.8 × 10⁻¹⁶ Ω m² along c, 30.5 along a and 48.4 along b, with a harmonic mean of 28.8.", "The mean plasma frequency is 1.80 eV for the majority spin and 1.83 eV for the minority spin, which add in squares. In these sums the two spins have 0.32 and 0.31 states per eV and atom, with root-mean-square velocities of 3.36 and 3.50 × 10⁵ m/s. With one relaxation time, the current's spin polarisation is 1%, in favour of the minority spin.", "The remaining notes are on the crystal's structure and ground state.", "The magnetic order is undecided, since a rougher run with opposed spins, which are slight within the atomic spheres, ended near or below parallel spins and wasn't followed up. DFT often gives a metal weak moments that the real one lacks, so this one's may not be real."]}, "run_times": {"this_property": ["r²SCAN single point with band energies, 9 runs (10 atoms, 432 k-points, spin-polarised): from 28 s (bands at 341 k-points) to 81 s (bands at 417 k-points) on 16 vCPUs, summing to 7.9 min.", "BoltzTraP2, band interpolation and Boltzmann transport, 4 runs (10 atoms, 16 bands): from 4 s (79 irreducible k-points) to 11 s (1,023 irreducible k-points) on 4 vCPUs (AMD EPYC), summing to 26 s.", "Together these used 2.1 vCPU-hours."]}}